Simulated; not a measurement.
{"formula": "LiMn2Cl6", "space_group": "P1", "property": "band gap", "method": {"name": "HSE06, without phonons or spin–orbit coupling", "program": "dft", "known_error": "In our tests on 44 magnetic insulators of 3d metals, HSE06 missed the measured gap, mostly an edge of absorption, by 0.7 eV on average, and was usually too wide."}, "notes": ["Whether the gap is direct is judged in the zone of the magnetic cell, which is twice as large as the crystal's primitive cell and folds its bands.", "The remaining notes are on the crystal's structure and ground state.", "r²SCAN+U can choose the wrong magnetic order, or give one to a crystal that really has none.", "With a U, an order of the d orbitals can distort a crystal far more than it really does."], "caution": "The crystal's structure or ground state is in some doubt; see the notes after the results.", "structure": {"cell": {"a": 6.203, "b": 6.227, "c": 6.75, "alpha": 88.95, "beta": 62.94, "gamma": 61.95}, "sites": [["Li", "1a", 0, 0, 0], ["Mn", "1a", 0.3674, 0.3267, 0.96], ["Mn", "1a", 0.9942, 0.5331, 0.5145], ["Cl", "1a", 0.1931, 0.1154, 0.2129], ["Cl", "1a", 0.2053, 0.2455, 0.7333], ["Cl", "1a", 0.5059, 0.41, 0.2043], ["Cl", "1a", 0.516, 0.5682, 0.7281], ["Cl", "1a", 0.8604, 0.9273, 0.7297], ["Cl", "1a", 0.88, 0.7262, 0.2262]], "relaxed_in": "r²SCAN+U (U = 1.7 eV on Mn)", "starting_structure": "a calculated one from the Alexandria database"}, "values": {"band_gap_eV": 1.62, "gap_type": "indirect", "least_direct_gap_eV": 1.66, "sizes_of_the_largest_moments_within_atomic_spheres_μB": {"Mn": 4.43}}, "ground_state": {"method": "r²SCAN+U", "program": "dft", "energy_above_hull_meV_per_atom": 37, "band_gap_eV": 0.68, "magnetic_order": "antiferromagnetic"}, "notes_on_the_results": {"notes": ["The remaining notes are on the crystal's structure and ground state.", "The crystal's relaxation began in space group R3 with 9 atoms in the primitive cell, and didn't keep that symmetry.", "Against the structure on which the magnetic orders were first compared, the lowest one's relaxation strains the crystal by up to 4.3% and shifts atoms by up to 0.12 Å."]}, "run_times": {"this_property": ["HSE06 single point with band energies (18 atoms, 18 k-points, bands at 7 k-points, spin-polarised): 66 s on 16 vCPUs (Intel Xeon)."]}}